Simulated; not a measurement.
{"material": "amorphous C₄₇Si₄₆H₇ at 2.672 g/cm³", "nominal_atomic_percent": {"C": 47.0, "H": 7.0, "Si": 46.0}, "how_its_cells_were_made": "Learned potentials (NEPs) cooled 6 melts of about 105 atoms (starting temperature 3700 to 4000 K) at 33 to 140 K/ps, at the stated density. Of several coolings of each, the amorphous one of lowest energy was annealed by the learned potential PET-MAD. The amorphous ones were 1 from NEP89 and 5 from the NEP fitted to PBEsol. VASP, in r²SCAN+rVV10 without spin, then relaxed each glass's atoms at 0 K. Springs hindered gas molecules from forming while it was hot. The density is an input. So fast a quench leaves far more dangling bonds than a real film has, and the composition may really crystallise or unmix.", "cell": "Number 2 of 6. One cell's values scatter about the glass's.", "atoms_in_the_cell": {"C": 49, "H": 6, "Si": 48}, "structure": {"method": "A learned potential's quench, last relaxed in r²SCAN+rVV10 by our DFT code.", "cubic_cell_side_angstrom": 10.648, "positions_angstrom": {"C": [[7.32, 3.71, 7.63], [3.67, 3.39, 3.88], [0.42, 7.41, 5.79], [5.24, 7.2, 6.91], [9.84, 1.52, 1.09], [6.24, 10.27, 0.93], [3.89, 1.04, 10.14], [7.61, 3.56, 10.46], [7.76, 7.33, 1.82], [9.05, 9.75, 8.44], [6.78, 3.33, 4.71], [9.58, 7.14, 10.23], [3.27, 9.4, 1.36], [8.57, 8.59, 4.21], [8.2, 6.88, 7.49], [2.6, 5.38, 1.5], [4.48, 4.33, 6.45], [7.05, 8.1, 9.94], [3.07, 9.31, 5.87], [0.36, 0.54, 3.62], [8.37, 4.04, 2.75], [2.19, 2.64, 1.31], [10.55, 4.28, 0.26], [6.52, 1.01, 8.86], [2.77, 4.08, 9.08], [1.09, 10.32, 9.8], [0.05, 6.61, 2.6], [9.59, 1.88, 8.7], [7.77, 9.13, 5.5], [2.31, 1.74, 6.0], [2.64, 6.51, 7.52], [5.19, 0.97, 5.06], [3.44, 0.19, 2.25], [0.62, 3.71, 3.21], [5.52, 8.93, 3.63], [7.81, 0.68, 3.51], [9.76, 2.61, 5.56], [10.27, 4.88, 7.98], [2.54, 8.61, 2.54], [6.58, 6.37, 4.67], [9.35, 5.46, 5.05], [5.66, 2.33, 2.0], [5.45, 6.35, 8.29], [1.56, 4.55, 5.92], [9.41, 9.46, 1.4], [4.2, 9.12, 9.1], [0.11, 10.51, 6.52], [7.88, 5.0, 9.98], [3.22, 6.66, 4.4]], "H": [[1.43, 8.71, 7.87], [4.79, 7.02, 0.27], [8.24, 0.79, 6.69], [2.11, 1.67, 7.08], [6.06, 5.01, 1.47], [3.67, 5.48, 1.28]], "Si": [[3.96, 5.27, 8.01], [6.49, 2.8, 9.13], [9.43, 2.71, 10.46], [6.99, 1.04, 1.87], [7.73, 6.6, 0.18], [0.5, 2.03, 2.29], [9.74, 5.4, 9.72], [0.49, 1.23, 5.37], [6.88, 3.76, 1.54], [8.58, 8.07, 8.93], [7.01, 7.71, 3.42], [7.72, 4.94, 4.3], [7.59, 9.0, 0.85], [1.48, 4.92, 7.78], [0.13, 10.56, 0.7], [1.19, 9.01, 6.43], [3.02, 3.47, 5.54], [5.24, 2.53, 3.85], [7.16, 5.49, 8.3], [1.81, 4.15, 0.23], [6.1, 3.45, 6.33], [8.18, 0.67, 8.6], [0.01, 0.16, 8.47], [9.27, 10.15, 3.18], [9.93, 7.12, 4.29], [5.38, 10.64, 9.77], [4.92, 9.72, 2.1], [8.31, 2.44, 4.18], [0.04, 4.11, 4.92], [6.97, 7.52, 6.22], [2.82, 10.0, 10.18], [2.03, 6.77, 2.58], [9.71, 7.63, 1.37], [5.29, 7.67, 9.67], [3.79, 1.72, 1.28], [3.99, 2.66, 9.29], [9.73, 6.21, 6.71], [9.26, 3.21, 7.4], [3.73, 8.23, 7.41], [1.65, 10.29, 2.56], [3.65, 8.46, 4.18], [4.81, 6.01, 5.35], [1.99, 6.35, 5.76], [10.12, 4.71, 2.14], [3.59, 0.44, 5.63], [6.48, 10.35, 4.59], [8.95, 10.05, 6.61], [2.45, 3.86, 2.7]]}}, "density": {"method": "It's an input.", "g_per_cm3": 2.67}, "pressure": {"method": "The static pressure at that density, in r²SCAN+rVV10 by our DFT code.", "known_error": "It was within 1.5 GPa of VASP's in 19 films. It depends on the quench, and isn't a prediction of a deposited film's stress.", "gpa": -5.2}, "thermal_conductivity": {"method": "Calculated by the harmonic theory of Allen and Feldman, in r²SCAN+rVV10 without spin, by our plane-wave PAW DFT code. That relaxed the cell's atoms again at its volume, to 0.003 eV/Å, and found its force constants by perturbation theory, at 500 eV and the k-point (¼, ¼, ¼). They were interpolated to 4×4×4 wavevectors, with the long-ranged forces of the Born charges. A mode's diffusivity sums its couplings to the others by the heat flux, and we gave that sum's delta function a Gaussian's standard deviation of 1.8 meV, which is four spacings of the lower half of the modes. The modes have Bose–Einstein statistics, and the structure is frozen at every temperature. Anharmonicity, the long free paths of sound waves, any electrons' heat and a film's interfaces are left out.", "known_error": "It failed its check, and can read far too low. For 17 films of silicon nitride, silicon and carbon at room temperature, it gave a median 0.7 of the measured value, and 0.4 to 1.0 for eight in ten. It told them apart no better than one constant does. Hydrogenated silicon came out at a third of the measured value, and a bulk diamond-like carbon at under a tenth. Three carbon films read 0.8 to 1.5 at room temperature, and 0.4 to 0.9 at 100 K.", "cautions": ["Some of these results are doubtful; see the notes after them."], "at_300_k_w_per_m_k": 1.27, "along_x_y_and_z_at_300_k_w_per_m_k": [1.36, 1.31, 1.14], "by_temperature_w_per_m_k": {"100 K": 0.489, "150 K": 0.79, "200 K": 1.01, "250 K": 1.16, "300 K": 1.27, "400 K": 1.4, "500 K": 1.48, "600 K": 1.52}, "notes_on_the_results": {"cautions": ["In this cell, halving or doubling the Gaussian changes the value at 100 K by 20%."]}}, "dielectric_response": {"method": "Perturbation theory in r²SCAN+rVV10 by our DFT code, on a shifted 2×2×2 mesh, with the ions' part from the harmonic modes at Γ. One soft mode can dominate that part in a cell.", "known_error": "These weren't checked against measurements, and defect levels in a quenched cell's gap can inflate them. In 16 cells the electronic constant was a median 7% above that of a method in VASP, and the static one 11%.", "electronic_dielectric_constant": 7.73, "static_dielectric_constant": 12.5, "mean_born_charges_e": {"C": -2.56, "H": -0.41, "Si": 2.66}}, "run_times": ["r²SCAN+rVV10 relaxation, perturbation theory with a field and Allen–Feldman sums in our DFT code (103 atoms): 700 s on 16 vCPUs (AMD EPYC)."]}